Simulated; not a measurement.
{"fragment": "Ru(dmpd)2", "formula": "RuC14H22", "covered_by": "H*, 20 in the cell, or 11.8 a nm²", "abbreviations": {"dmpd": "2,4-dimethylpentadienyl, C7H11"}, "face": "Ru(10-15)", "about": "Part of a network of reactions for the thermal atomic layer deposition of Ru on itself. The slab was cut from the crystal at rev-vdW-DF2's lattice (a = 2.711, c = 4.276 Å), and is 7.2 Å thick, with its lowest 50% of atoms held. It has narrow (0001) terraces, between steps of both close-packed sorts. In rev-vdW-DF2's tests of this slab with Cl, CO and an adatom, a finer k-mesh than the energies' moved an energy of adsorption by up to 0.01 eV (0.6%), a wider cell (where the site was the same) by 0.01 eV (0.6%), and more held layers by 0.13 eV (7.0%), where the percentages are of those energies' mean size.", "method": "Plane-wave PAW DFT in our DFT code. rev-vdW-DF2 made the structures and vibrations, from starts that learned potentials proposed, and r²SCAN+rVV10, optB88-vdW and RPBE are single points on those structures. optB88-vdW is close kin to rev-vdW-DF2, so their agreement shows little. RPBE has no dispersion, so it binds large fragments too weakly, to the slab and to each other. A star marks what is adsorbed. Energies are electronic, with no zero-point energy unless they say so. PET-MAD ran with D3 dispersion. The slab is Ru100, with its lowest 50 atoms held, in a cell of 1.69 nm² by 30 Å, with a dipole correction. Its k-mesh is 2×2 shifted for structures and 2×2 shifted for energies, which are extrapolated from a Gaussian smearing of 0.2 eV. Each energy had a search for lower electronic states. rev-vdW-DF2's also tested for a magnet, and the other methods have spin only where it found one. In a bond or a structure the slab's atoms are marked (s) and the layer's (l), and z is from the slab's highest atom under the layer alone. Atoms count as bonded within 1.22 times the sum of their covalent radii plus 0.1 Å, and hollows of different stacking aren't told apart. Wavenumbers are with the slab held still, so by the reduced mass the stretch of a bond to one of its atoms is too low, by up to about half where that atom is much the lighter. The layer is held still too, so the stretch of a heavy atom's bond to one of its light atoms can be several times too low. The layer's copies are spectators, and whatever the equation names is added to them. Every structure has that same count, which stay whole on the slab but are arranged anew, and its energy is taken against the layer alone, as its own search arranged it, which needn't be the lowest way. What is added can squeeze the spectators into the rest of a small cell, which can cost more than on a wide face at this coverage. Only a metal atom that is added, bare or in a complex, may bond to spectators, and not if one of its ligands is their like. Any other bond to one counts as another species, and so as another step. Whether such a layer would form, or last at a process's temperature, isn't tested here.", "the_layer_alone_in_rev-vdW-DF2": {"copies_by_their_bonds": {"H to 3 Ru": 10, "H to 2 Ru": 10}}, "known_errors": ["Against 9 binding energies of H, O and small molecules on Ru, Rh and Ir, derived from measurements, the mean absolute error was 0.33 eV (29% of the mean size) in rev-vdW-DF2, 0.49 (43%) in r²SCAN+rVV10, 0.33 (29%) in optB88-vdW and 0.29 (25%) in RPBE. In rev-vdW-DF2, all of them were too strong. RPBE's error is mostly that of NH₃ and two alkanes, which it binds too weakly or not at all. In rev-vdW-DF2, 7 differences between them of over 0.2 eV (0.61 on average) were 25% off, and 100% had the right sign. So rev-vdW-DF2 missed our pass mark (0.2 eV and 25%, with differences under 50% off and 85% right in sign). Trends between faces are barely tested. No measured case had a halogen, a precursor or a large ligand, or was on Mo or a compound.", "In all 26 whole reactions that were checked against tabulated enthalpies (of metal halides, carbonyls and RuO₄), all four methods put the way from the gaseous precursor to the film too far uphill, by a mean 1.6 to 1.9 eV a molecule (47% to 57% of the mean size). Their spread doesn't show this error, and how it's shared among the steps is unknown.", "That check is of clean faces. Among spectators only two values were checked, water's binding among O on Ru and CO's barrier to burning among O on Rh (with 0.44 of a layer, against the measured 0.5), and the mean absolute error was 0.18 eV (20% of the mean size) in rev-vdW-DF2, 0.33 (37%) in r²SCAN+rVV10, 0.18 (21%) in optB88-vdW and 0.27 (30%) in RPBE. These are too few for a pass.", "A lower arrangement may exist. A fragment that is no step's reactant has seldom had such a start.", "Of 161 random states and tops on covered faces, a search twice as long from another seed found one lower by over 0.1 eV for 29 (18%), by 1.12 eV at most, and only a higher one for 25. It found one for 1 of the 2 that had none.", "In 14 random cases with no spin in the narrower cells, VASP's r²SCAN+rVV10 gave the saddles' heights over their two ends within 0.008 eV of this program's on average (1.0% of their mean size), and 0.04 eV at worst."], "search": "The learned potential PET-MAD relaxed 56 starts, and then 32 changes to the lowest. The starts brought the free molecule down onto the layer or into a hole in it, or took its poses from the clean face, so a lower form may lie behind a barrier. Another learned potential relaxed the lowest again. DFT relaxed 6 of the proposed structures. The given state is from one that was taken from the path of a step.", "reaction": "Ru(dmpd)2(g) → Ru(dmpd)2*", "its_energy_eV": {"covered": {"rev-vdW-DF2": -2.34, "r²SCAN+rVV10": -2.88, "optB88-vdW": -2.06, "RPBE": 1.29, "range": "4.17 eV, 195% of their mean size (0.82 eV without RPBE)", "signs": "differ, but only by RPBE's"}, "clean": {"rev-vdW-DF2": -4.76, "r²SCAN+rVV10": -5.45, "optB88-vdW": -4.5, "RPBE": -1.31}}, "rise_from_the_clean_face_eV": {"rev-vdW-DF2": 2.43, "r²SCAN+rVV10": 2.56, "optB88-vdW": 2.44, "RPBE": 2.59, "range": "0.16 eV, 6% of their mean size (0.13 eV without RPBE)", "signs": "agree"}, "entrance": "PET-MAD pressed the molecule through the layer onto the slab and lifted it off in several ways, and DFT relaxed only the highest point of the lowest one or two, with the height of its centre held and springs that keep its bonds from stretching far, which can raise it. A point whose layer then moved by over 0.8 Å is passed over, so the easiest way in may be lower. It lay 2.1 Å from the slab, and at 0.06 eV against the free molecule in rev-vdW-DF2. So no clear barrier over the gas was seen, but the potential may hide one further in. In rev-vdW-DF2 it takes 1.6 eV/Å to hold it there, so it's on a steep slope, and the top lies elsewhere.", "in_rev-vdW-DF2": {"bonded": "Ru to 5 Ru; C to 1 Ru (×3); C to 2 Ru (×2); H to 1 Ru", "bonded_on_the_clean_face": "Ru to 5 Ru; C to 1 Ru (×6); H to 1 Ru (×2); C to 2 Ru", "bonds_to_the_slab_Å": {"Ru1–Ru(s)": [2.78, 2.83, 2.9, 2.91, 2.99], "C12–Ru(s)": [2.19], "C13–Ru(s)": [2.25, 2.44], "C20–Ru(s)": [2.25], "H21–Ru(s)": [1.91], "C30–Ru(s)": [2.14], "C31–Ru(s)": [2.19, 2.43]}, "own_bonds_Å": {"Ru1–C2": 2.25, "Ru1–C5": 2.23, "C2–C5": 1.42, "C5–C6": 1.51, "Ru1–C10": 2.28, "C5–C10": 1.43, "C10–C12": 1.46, "C12–C13": 1.45, "C12–C16": 1.51, "Ru1–C20": 2.24, "C20–H21": 1.23, "Ru1–C23": 2.16, "C20–C23": 1.43, "C23–C24": 1.5, "Ru1–C28": 2.22, "C23–C28": 1.43, "C28–C30": 1.5, "C30–C31": 1.45, "C30–C34": 1.52}, "bader_charge_e": -0.48, "bader_charges_e": {"Ru1": 0.41, "C2": -0.17, "C5": -0.06, "C6": 0.03, "C10": -0.09, "C12": -0.07, "C13": -0.24, "C16": 0.03, "C20": -0.3, "C23": -0.06, "C24": 0.03, "C28": -0.09, "C30": -0.07, "C31": -0.22, "C34": 0.02}, "work_function_eV": {"the_layer_alone": 5.53, "with_it": 4.1}, "wavenumbers_cm-1": "66 74 95 99 116 122 129 153 169 184 194 206 215 220 235 236 251 262 271 287 296 306 319 331 355 367 392 397 415 420 441 455 487 526 535 547 564 640 642 690 709 795 800 844 863 870 874 909 914 931 937 953 967 970 976 985 990 998 1002 1012 1031 1038 1074 1163 1167 1198 1230 1253 1275 1297 1336 1343 1347 1350 1358 1363 1371 1373 1406 1412 1415 1422 1424 1425 1427 1434 1438 1444 1452 1601 2787 2838 2856 2879 2903 2928 2929 2935 2979 2984 2987 3004 3005 3011 3016 3026 3034 3036 3046 3056 3068", "to_the_nearest_spectators_Å": ["H22–H(l) 2.05", "H22–H(l) 2.13", "H17–H(l) 2.32"], "structure_Å": "Ru1 0.00 0.00 1.17; C2 0.97 -1.94 1.76; H3 1.79 -2.11 1.05; H4 0.37 -2.84 1.92; C5 1.06 -1.03 2.84; C6 0.59 -1.45 4.21; H7 0.20 -0.64 4.83; H8 1.49 -1.84 4.73; H9 -0.13 -2.28 4.18; C10 1.68 0.25 2.69; H11 1.39 0.99 3.45; C12 3.00 0.52 2.14; C13 3.88 -0.57 1.73; H14 4.94 -0.32 1.78; H15 3.66 -1.57 2.18; C16 3.66 1.78 2.65; H17 2.97 2.63 2.65; H18 4.54 2.06 2.06; H19 3.99 1.61 3.69; C20 -1.61 1.56 1.21; H21 -2.73 1.42 0.75; H22 -1.41 2.63 1.23; C23 -1.48 0.90 2.46; C24 -1.19 1.72 3.69; H25 -2.14 2.14 4.06; H26 -0.53 2.57 3.46; H27 -0.76 1.13 4.51; C28 -1.72 -0.51 2.47; H29 -1.44 -0.98 3.42; C30 -2.96 -1.20 1.97; C31 -2.87 -2.62 1.72; H32 -1.87 -3.08 1.91; H33 -3.71 -3.25 2.03; C34 -4.20 -0.72 2.70; H35 -4.39 0.36 2.52; H36 -4.07 -0.84 3.80; H37 -5.09 -1.28 2.40; Ru(s) 0.61 0.59 -1.61; Ru(s) -1.96 0.71 -0.85; Ru(s) -0.70 -1.69 -0.92; Ru(s) 1.28 2.45 0.02; Ru(s) 2.59 0.14 0.03; Ru(s) 3.84 -2.25 -0.03; Ru(s) -3.24 -1.49 -0.13; Ru(s) -1.93 -3.86 -0.15; H(l) -1.58 4.02 -0.28; H(l) 0.48 3.63 1.16; H(l) 2.92 3.41 0.47"}, "notes": ["Ru(dmpd)2* is bound differently on the clean face (Ru to 5 Ru; C to 1 Ru (×6); H to 1 Ru (×2); C to 2 Ru), so the two faces' values are of unlike states."], "doubts": ["Some of these results are doubtful; see the notes after them."], "notes_on_the_results": {"doubts": ["In rev-vdW-DF2 1 of 6 starts of Ru(dmpd)2* didn't stay as they were. The lowest of those became RuH(CH3C(CH2)CC(CH2)CH3)(dmpd)*, 0.79 eV below the given state, which may be short-lived.", "In rev-vdW-DF2 1 of 4 starts of Ru(dmpd)2* on the clean face didn't stay as they were. The lowest of those became Ru(CH3C(CH)CHC(CH2)CH3)(dmpd)* + H*, 0.27 eV below the given state, which may be short-lived."]}, "run_times": ["a search for a fragment's layers with the learned potential PET-MAD (140 atoms): 1,670 s on 16 vCPUs (AMD EPYC).", "anneals by molecular dynamics, and relaxations with a learned potential, and not DFT (120 atoms): 63 s on one shared H100.", "relaxations with a learned potential, and not DFT, 2 runs (120 to 157 atoms): 1 to 3 s each on one shared H100.", "rev-vdW-DF2 relaxation of a slab in our DFT code, 10 runs (120 to 157 atoms): 158 to 2,538 s each on 16 vCPUs (AMD EPYC, Intel Xeon).", "rev-vdW-DF2 single point on a slab in our DFT code, with a search for lower electronic states, 5 runs (120 to 157 atoms): 87 to 2,475 s each on 16 vCPUs (AMD EPYC, Intel Xeon).", "a search for a fragment's poses with the learned potential PET-MAD (137 atoms): 2,494 s on 16 vCPUs (Intel Xeon).", "a search for a fragment's poses among spectators with the learned potential PET-MAD (157 atoms): 1,672 s on 16 vCPUs (Intel Xeon).", "r²SCAN+rVV10 single point on a slab in our DFT code, with a search for lower electronic states, 3 runs (120 to 157 atoms): 457 to 616 s each on 16 vCPUs (AMD EPYC, Intel Xeon).", "optB88-vdW single point on a slab in our DFT code, with a search for lower electronic states, 3 runs (120 to 157 atoms): 109 to 142 s each on 16 vCPUs (AMD EPYC, Intel Xeon).", "RPBE single point on a slab in our DFT code, with a search for lower electronic states, 3 runs (120 to 157 atoms): 70 to 172 s each on 16 vCPUs (AMD EPYC, Intel Xeon).", "rev-vdW-DF2 force constants of an adsorbate by finite differences in our DFT code, 7 runs (157 atoms): 1,396 to 2,344 s each on 16 vCPUs (AMD EPYC).", "rev-vdW-DF2 relaxation with a molecule's height held in our DFT code, with the learned potential PET-MAD choosing the steps, 2 runs (157 atoms): 557 to 909 s each on 16 vCPUs (AMD EPYC, Intel Xeon)."]}